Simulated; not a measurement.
{"formula": "Fe3Co2", "space_group": "I4/mmm", "property": "optical response and colour of a metal", "method": {"name": "r²SCAN", "program": "dft", "known_error": "In our tests on 21 metals, its reflectance near 633 nm missed the measured one by 4 percentage points in the median, but by 19 to 28 in copper, TiN and AuAl₂, and in an earlier test by 38 in VN."}, "notes": ["The spectrum is that of independent particles, without local fields or spin–orbit coupling. The free electrons' damping isn't calculated, but taken as 0.1 eV. The transitions between bands are smeared by 0.1 eV, and their lifetimes, which would smooth peaks and dips, are left out.", "A reflectance is a flat surface's at normal incidence, and the colour is that of its mirror reflection in daylight. They and ε are means over polarisations. The film is free-standing and has that mean ε, and the sunlight is AM1.5G. The sphere is far smaller than the wavelength, and a value for a range is a mean over photon energy. The dip is the lowest clear local minimum from 390 to 750 nm, and its place is only rough.", "These are the figures of the magnetic order that is given, and can change much with that order. The plasma energy and colour can be far off if the moments are false.", "The lowest plasmon is taken as the first energy at which ε₁ rises through zero with an ε₂ under 2, or under 5 if that zero is sharp. The strongest peak of energy loss can lie far higher.", "The remaining notes are on the crystal's structure and ground state.", "r²SCAN puts the magnetic metals Cr, Fe and Co too low in energy beside many of their compounds, so one that has been made can seem unstable, most of all where that element is among its competing phases.", "r²SCAN can give a metal moments that are too large, or that the real one lacks, and can choose the wrong order."], "structure": {"cell": {"a": 2.835, "c": 14.321}, "sites": [["Fe", "2a", 0, 0, 0], ["Fe", "4e", 0, 0, 0.1976], ["Co", "4e", 0, 0, 0.4009]], "relaxed_in": "r²SCAN", "starting_structure": "a calculated one from the Alexandria database"}, "values": {"unscreened_plasma_energy_of_free_electrons_eV": 6.82, "least_unscreened_plasma_energy_over_polarisations_eV": 6.64, "polarisation_of_plasmon_and_onset": "none, as they are those of the mean ε", "lowest_plasmon_eV": 6.87, "interband_onset_eV": null, "reflectance_percent": {"450 nm": 50, "550 nm": 51, "633 nm": 53, "650 nm": 54}, "permittivity_at_633_nm": {"ε1": -1.9, "ε2": 17}, "dip_in_reflectance": {"wavelength_nm": 480, "reflectance_percent": 49}, "interband_ε2": {"0.5 eV": 16, "0.75 eV": 13, "1 eV": 17, "1.25 eV": 21, "1.5 eV": 20, "2 eV": 16, "3 eV": 18, "5 eV": 4.8}, "plasmonic_quality_−ε1/ε2_at_633_nm": 0.12, "colour_CIELAB": {"L*": 77, "a*": 1, "b*": 1, "C*": 2}, "sunlight_absorbed_by_an_opaque_piece_percent": 38, "daylight_through_a_10_nm_film_percent": 26, "width_of_hyperbolic_range_eV": 0.0, "absorption_of_a_small_sphere_in_water_um2_per_um3": {"400 to 700 nm": 14, "700 to 1350 nm": 6.0}, "mean_interband_ε2_from_800_to_2500_nm": 17}, "ground_state": {"method": "r²SCAN", "program": "dft", "energy_above_hull_meV_per_atom": 3, "magnetic_order": "ferromagnetic"}, "notes_on_the_results": {"notes": ["The free electrons' plasma energy is 6.82 eV (6.9 across c and 6.6 along c). The mean ε₁ first rises through zero at 2.13 eV, but with an ε₂ of 17 that is too damped to count as a plasmon. The lowest zero that is sharp, or has little loss, is the plasmon at 6.87 eV. By axis, the lowest plasmons are: 6.88 eV (a zero at 2.15 eV is too damped) across c and none under 8 eV (a zero at 2.03 eV is too damped) along c.", "Up to 8 eV, the mean ε₂ of the transitions between bands has local peaks of 24 at 1.2 eV, 21 at 3.4 eV and 7.1 at 7.5 eV. It is already over 1 at 0.3 eV, the lowest energy that is looked at, so no onset is given. A clear window, in which it stays under 1 just above the plasmon, is looked for only where the plasmon lies under 5 eV.", "The absorption of a small sphere of it in water has no strong, clear peak between 0.5 and 5 eV, but rises to 101 μm² per μm³ by 5 eV. The sphere's plasmon needs ε₁ near −3.5 and a small ε₂.", "From 2.03 eV to 2.14 eV, ε₁ is negative for one polarisation and positive for another. But to count as hyperbolic it has to be larger in size than ε₂ in both, and no such range is 0.05 eV wide. Within that stretch it comes nearest at 2.11 eV, where ε is −0.36 + 16i across c and 0.31 + 18i along c."]}, "run_times": {"this_property": ["r²SCAN single point with independent-particle optics (5 atoms, 1,600 k-points, 95 bands, k·p interpolation between the k-points, spin-polarised): 2.6 min on 4 vCPUs (AMD EPYC)."]}}